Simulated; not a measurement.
{"formula": "Ca4P6O19", "space_group": "P-1", "property": "point defect", "of": {"defect": "F on O's site", "site": ["O", "2i", 0.1792, 0.9681, 0.4417]}, "method": {"name": "DD-RSH-CAM supercell at one k-point, with the atoms held where r²SCAN left them after a search in PBEsol, and corrected for its size", "program": "VASP 6.6.1, with our DFT code for the band gap and the permittivities, and pydefect 0.10.1 for the correction", "known_error": "Seventeen donors' levels were 0.19 eV from measured ones on average, but the six deeper than 0.1 eV were 0.4 off and the worst 1.7."}, "notes": ["Charges from +1 to −1 were calculated, in a supercell of 116 atoms whose images lie 11.3 Å apart. There, at one mean-value k-point, away from Γ, VASP relaxed 13 defect structures with PBEsol, and then, with r²SCAN, the best at each charge that the defect held. A relaxation stops, often at its first step in the second functional, once it is predicted to gain under 4 meV more in the first or 8 meV in the second, and that gain is counted. One that runs out of steps may have up to 50 meV left. The size correction (after Kumagai and Oba) uses a static permittivity of 6.1 to 10.7 by axis. Of three sites it is on the one that is lowest at a charge of +1, by 0.21 and 1.85 eV in PBEsol. Its other charges were started only there, and on another site its levels may differ. Of the 19 sites that O has, only three were calculated.", "Only the nearest neighbours are listed, so longer bonds may be left out.", "In our tests on nine oxides of Zn, Cd or main-group metals, DD-RSH-CAM's gap was always wider than the measured one, by 0.7 eV on average. So this gap may be too wide, and levels may lie nearer one edge or both than is given.", "The remaining notes are on the crystal's structure and ground state.", "The gap in r²SCAN is typically 20 to 30% too narrow, by our tests."], "caution": "Some of these results are doubtful; see the notes after them.", "structure": {"cell": {"a": 6.872, "b": 9.173, "c": 12.82, "alpha": 109.59, "beta": 99.91, "gamma": 91.63}, "sites": [["Ca", "2i", 0.0264, 0.1837, 0.1478], ["Ca", "2i", 0.0986, 0.6484, 0.3338], ["Ca", "2i", 0.1878, 0.0094, 0.6348], ["Ca", "2i", 0.3537, 0.8716, 0.1223], ["P", "2i", 0.125, 0.1875, 0.88], ["P", "2i", 0.2049, 0.6307, 0.6212], ["P", "2i", 0.2728, 0.0526, 0.3754], ["P", "2i", 0.2857, 0.4621, 0.0923], ["P", "2i", 0.3733, 0.3314, 0.5833], ["P", "2i", 0.465, 0.759, 0.8496], ["O", "2i", 0.0023, 0.1172, 0.9436], ["O", "2i", 0.0061, 0.7753, 0.2126], ["O", "2i", 0.0496, 0.5941, 0.6795], ["O", "2i", 0.1113, 0.0958, 0.2973], ["O", "2i", 0.1286, 0.4324, 0.1523], ["O", "2i", 0.1601, 0.7245, 0.5462], ["O", "2i", 0.1792, 0.9681, 0.4417], ["O", "2i", 0.2197, 0.2677, 0.6307], ["O", "2i", 0.2404, 0.35, 0.9652], ["O", "2i", 0.2891, 0.0892, 0.8369], ["O", "2i", 0.2887, 0.477, 0.5504], ["O", "2i", 0.3066, 0.8138, 0.9163], ["O", "2i", 0.3355, 0.6204, 0.0943], ["O", "2i", 0.3502, 0.1336, 0.1202], ["O", "2i", 0.3892, 0.2156, 0.4635], ["O", "2i", 0.3902, 0.7255, 0.7181], ["O", "2i", 0.4241, 0.6185, 0.3492], ["O", "2i", 0.4378, 0.9725, 0.3201], ["O", "2i", 0.4901, 0.4047, 0.1422]], "relaxed_in": "r²SCAN", "starting_structure": "a calculated one from the Materials Project"}, "values": {"host_band_gap_eV": 10.13, "stable_charges": [1, -1], "transition_levels": [{"charges": "+1/-1", "above_valence_band_eV": 6.55, "below_conduction_band_eV": 3.58}]}, "ground_state": {"method": "r²SCAN", "program": "our DFT code", "energy_above_hull_meV_per_atom": 1, "magnetic_order": "none"}, "notes_on_the_results": {"notes": ["VASP then ran DD-RSH-CAM on three of the defect's structures and on the perfect cell, with the atoms held. Those are the states that were stable in r²SCAN or might become so, and the hybrid hasn't tested any other charge. The valence-band top is the perfect cell's highest level, moved by r²SCAN's step from its k-point to the true top, and the gap of 10.1 eV is DD-RSH-CAM's by our DFT code. DD-RSH-CAM's share of exact exchange falls from 100% at short range to 39% at long range, which is the inverse of the crystal's electronic permittivity, and is half way between at 0.3 Å.", "As the Fermi level rises through the gap, the defect's charge goes from +1 to −1. (+1/−1) lies 6.55 eV above the valence-band top and 3.58 eV below the conduction-band bottom. It takes more than one electron at once (negative U), and there the charge 0 lies 0.72 eV higher.", "Counting from the valence-band top, the study from r²SCAN's energies, in HSE06's gap of 7.4 eV, has (+1/−1) at 4.48 eV. That puts (+1/−1) 2.95 eV below HSE06's conduction-band bottom.", "At a charge of +1, it has 1 P at 1.61 Å, where O had 1 P at 1.53 Å, and lies 0.3 Å off the site. At a charge of −1, it has 3 Ca at 2.21 to 2.25 Å and 2 O at 2.61 Å, where O had 1 P at 1.53 Å, 1 Ca at 2.37 Å and 1 O at 2.56 Å (of which 1 P is now 3.26 Å away), and lies 0.6 Å off the site, and one P atom has moved 1.2 Å away from the defect's site.", "At a charge of +1, DD-RSH-CAM leaves a force of 1.4 eV/Å, net of any in the perfect cell, on an atom, so that state might gain up to some tenths of an eV by relaxing."]}, "run_times": {"this_property": ["Our DFT code, r²SCAN DFPT permittivity and Born charges with their ground state (58 atoms, 18 k-points, further k-points of its own for the field's response): 59 s on 16 vCPUs (AMD EPYC).", "Our DFT code, RPA@r²SCAN dielectric matrix at one q-point with its ground state (58 atoms, 2 k-points, 3,115 empty bands, 100 eV screening cutoff): 5.0 min on 16 vCPUs (AMD EPYC).", "Our DFT code, DD-RSH-CAM single point (58 atoms, 12 k-points): 5.5 min on 32 vCPUs (AMD EPYC).", "Our DFT code, DD-RSH-CAM's screened stand-in single point with band energies (58 atoms, 12 k-points, bands at 1 k-point): 4.0 min on 32 vCPUs (AMD EPYC).", "Our DFT code, r²SCAN single point (58 atoms, 18 k-points): 13 s on 16 vCPUs (AMD EPYC).", "Our DFT code, HSE06 single point with band energies (58 atoms, 12 k-points, bands at 1 k-point): 4.4 min on 32 vCPUs (AMD EPYC).", "Our DFT code, r²SCAN single point with band energies (58 atoms, 36 k-points, bands at 4 k-points): 26 s on 16 vCPUs (AMD EPYC).", "Our DFT code, r²SCAN DFPT Γ-point phonons, permittivity and Born charges with their ground state (58 atoms, 18 k-points, further k-points of its own for the field's response): 5.6 min on 16 vCPUs (AMD EPYC).", "pydefect, finite-size charge corrections, 14 runs: 2 to 3 s each on 4 vCPUs, summing to 34 s.", "Its runs, timed or not, include those on the perfect crystal, and the semilocal search for the defect's structures."]}}